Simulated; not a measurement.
{"formula": "Co2Al5", "space_group": "P6_3/mmc", "property": "surface energy and work function", "of": {"face": "(1 0 -1 0)", "terminations": ["2 Al, with Al at 0.42 Å beneath it as cut", "Al, with 2 Co at 0.42 Å beneath it as cut"]}, "method": {"name": "r²SCAN on a slab", "program": "dft", "known_error": "In our r²SCAN tests, work functions were 0.2 eV too low on average and up to 0.7 (37 faces of 16 crystals), and five elements' mean surface energies within 21% of measurement; compounds' are untested."}, "notes": ["The slab has no spin, so any moment that Co would take up at the face is left out.", "The surface stress is rough: in our test on one face of a metal, it went from 0.8 to 1.9 N/m with the mesh and the thickness.", "The cut breaks 31.4 Al–Al (2.60 to 2.73 Å), 28.0 Co–Al (2.52 to 2.66 Å) and 7.0 Co–Co (2.90 Å) bonds per nm², for the two new faces together.", "The slab's two sides differ, so its energy and stress are their means, and any pair of numbers is in the order of the terminations.", "The slab is bare and stoichiometric. A learned potential (PET-OMat) chose its cut and starting positions, from which r²SCAN relaxed it, with its middle held. A reconstruction may have been missed, and no other thickness was tried."], "structure": {"cell": {"a": 7.613, "c": 7.519}, "sites": [["Co", "2c", "1/3", "2/3", 0.25], ["Co", "6h", 0.8731, 0.7462, 0.25], ["Al", "2a", 0, 0, 0], ["Al", "6h", 0.5318, 0.0636, 0.25], ["Al", "12k", 0.1939, 0.3878, 0.0609]], "relaxed_in": "r²SCAN", "starting_structure": "a measured one from the Crystallography Open Database", "slab": {"atoms": 56, "thickness_A": 13.2, "surface_cell": {"a": 7.52, "b": 7.61, "gamma": 90.0}}}, "values": {"mean_surface_energy_J_per_m2": 1.79, "work_function_eV": [4.03, 4.35], "mean_tensile_surface_stress_averaged_over_directions_N_per_m": 2.5, "outer_atoms_move_out_from_slab_middle_A": [{"Al": -0.01}, {"Al": -0.16}]}, "ground_state": {"method": "r²SCAN", "program": "dft", "energy_above_hull_meV_per_atom": 0, "magnetic_order": "none"}, "notes_on_the_results": {"notes": ["Another cut of this face gives 1.76 J/m²."]}, "run_times": {"this_property": ["The learned potential PET-OMat, first guess at the structure, which DFT may not use (28 atoms): 8 s on 4 vCPUs (AMD EPYC).", "The learned potential PET-OMat, screening and relaxations of candidate slabs, 4 runs: from 76 s (at most 112 atoms, 1 face) to 3.1 min (at most 112 atoms, 8 faces) on 16 vCPUs, summing to 8.7 min.", "r²SCAN relaxation in a fixed cell, 6 runs (cell with vacuum): from 2.1 min (56 atoms, 25 k-points, 4 steps) to 20 min (84 atoms, 25 k-points, 6 steps) on 16 vCPUs (AMD EPYC), summing to 60 min.", "r²SCAN single point, 10 runs: from 19 s (28 atoms, 576 k-points) to 12 min (112 atoms, 40 k-points, cell with vacuum) on 16 vCPUs, summing to 34 min.", "Together these used 27 vCPU-hours.", "These runs were for 6 cuts of its faces together."]}}